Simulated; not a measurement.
{"formula": "Ba(O2)2", "space_group": "P2_1/c", "property": "relaxed structure and formation energy", "method": {"name": "r²SCAN", "program": "dft", "known_error": "On oxides and halides in our tests, it missed measured formation enthalpies by 0.07 eV per atom and volumes by 1% on average. Its competing phases and elements may have used one too. Put on one zero, their energies agreed within 0.13 meV per atom in nine of ten, but about one magnetic run in fifty ended in another state."}, "notes": ["DFT took every step of the relaxation. No distortion of lower symmetry was looked for, except any that an order of spins or orbitals brings, so the crystal may be unstable against one.", "The hull is built from a list of measured and predicted phases of these elements, in the same method. Most of those were relaxed by a learned potential and then loosely by DFT, which in a few left the potential's cell as it was.", "A label such as O1 counts that element's sites, in the structure's order.", "The formation energy is relative to bcc Ba and O₂ molecules.", "Where the moments lie on non-metals, the gap in r²SCAN can be far narrower than a hybrid functional's.", "r²SCAN can choose the wrong magnetic order, or give one to a crystal that really has none."], "caution": "Some of these results are doubtful; see the notes after them.", "values": {"formation_energy_eV_per_atom": -1.207, "energy_above_hull_meV_per_atom": 57, "cohesive_energy_eV_per_atom": 3.89, "band_gap_eV": 0.66, "gap_is_direct": false, "least_direct_gap_eV": 0.69, "density_g_per_cm3": 3.94, "volume_Å3_per_atom": 16.96, "magnetic_order": "ferromagnetic", "kind_of_order_is_decided_in_this_method": false, "net_moment_μB_per_formula_unit": 2.0, "dimensions_of_bonding": 3, "is_polar": false, "nearest_neighbours_Å": {"O–O": 1.32, "Ba–O": 2.73}, "neighbours": {"Ba": "11 O at 2.73 to 2.90 Å [1 more O at 3.51 Å]", "O1": "1 O at 1.32 Å and 2 Ba at 2.73 and 2.80 Å", "O2": "1 O at 1.32 Å and 3 Ba (1 at 2.82, 1 at 2.83 and 1 at 2.86 Å)", "O3": "1 O at 1.32 Å and 3 Ba (1 at 2.79, 1 at 2.80 and 1 at 2.90 Å)", "O4": "1 O at 1.32 Å and 3 Ba (1 at 2.76, 1 at 2.78 and 1 at 2.79 Å)"}, "lowest_mixture_of_other_formulas": [{"formula": "BaO2", "space_group": "I4/mmm", "share_of_atoms": 0.6, "formation_energy_eV_per_atom": -2.087, "structure_is_from": "the Materials Project"}, {"formula": "O2", "space_group": "C2/m", "share_of_atoms": 0.4, "formation_energy_eV_per_atom": -0.028, "structure_is_from": "the Materials Project"}], "energy_above_that_mixture_meV_per_atom": 57, "lower_form_from_a_second_start": {"space_group": "P2_1/c", "cell": {"a": 4.777, "b": 8.397, "c": 8.639, "beta": 111.39}, "sites": [["Ba", "4e", 0.2247, 0.1437, 0.2612], ["O", "4e", 0.2524, 0.0303, 0.7133], ["O", "4e", 0.1011, 0.6604, 0.5847], ["O", "4e", 0.372, 0.0989, 0.6127], ["O", "4e", 0.2837, 0.7007, 0.5076]]}}, "structure": {"cell": {"a": 4.229, "b": 10.236, "c": 8.099, "beta": 104.63}, "sites": [["Ba", "4e", 0.1848, 0.1618, 0.3193], ["O", "4e", 0.1315, 0.0728, 0.7303], ["O", "4e", 0.2267, 0.7081, 0.5076], ["O", "4e", 0.2945, 0.0129, 0.6326], ["O", "4e", 0.4209, 0.7122, 0.4024]], "relaxed_in": "r²SCAN", "before_relaxation": {"source": "a calculated one from the Alexandria database", "space_group": "P2_1/c", "cell": {"a": 4.281, "b": 10.213, "c": 8.391, "beta": 103.86}, "sites": [["Ba", "4e", 0.2147, 0.1738, 0.3266], ["O", "4e", 0.1309, 0.0565, 0.7544], ["O", "4e", 0.1951, 0.7087, 0.49], ["O", "4e", 0.2691, 0.0086, 0.6395], ["O", "4e", 0.3802, 0.735, 0.3834]]}}, "notes_on_the_results": {"notes": ["A second start reached a lower form with another magnetic state, so the kind of order isn't decided.", "Through its 11 O, Ba shares faces with 2 Ba, edges with 6 Ba, and corners with 2 Ba.", "Started from a learned potential's guess instead, DFT relaxes the crystal into another form, with space group P2_1/c and 16.13 Å³ per atom, which is 14 meV per atom lower, and which the energy above the hull doesn't count. That form is antiferromagnetic, with moments of up to 0.35 μB within atomic spheres.", "Neighbours in that form: Ba has 11 O at 2.72 to 2.92 Å [1 more O at 3.42 Å]. O1 has 1 O at 1.33 Å and 3 Ba (2 at 2.78 and 1 at 2.83 Å). O2 has 1 O at 1.32 Å and 3 Ba (1 at 2.82, 1 at 2.90 and 1 at 2.92 Å). O3 has 1 O at 1.33 Å and 3 Ba (1 at 2.73, 1 at 2.74 and 1 at 2.88 Å). O4 has 1 O at 1.32 Å and 2 Ba at 2.72 and 2.79 Å.", "The other values and the later notes are of the crystal, and not of that form.", "Another structure of this formula, one from the Materials Project in space group P2_1/c too but with its atoms arranged differently, lies 31 meV per atom above the crystal.", "The band gap is indirect, from a point near k = (0.43, 0.01, −0.31) to a point near k = (0.34, 0.01, −0.63). Both edges of the gap belong to the minority spin. The least direct gap within one spin lies at a point near k = (0.41, 0, −0.5). Here k is in the reciprocal axes of the conventional cell."]}, "run_times": {"relaxation_and_ground_state": ["The learned potential PET-MAD, first guess at the structure, which DFT may not use (20 atoms): 14 s on 4 vCPUs (Intel Xeon).", "r²SCAN single point, 4 runs (20 atoms): from 11 s to 36 s (both of those: 36 k-points, spin-polarised) on 4 vCPUs, summing to 75 s.", "r²SCAN single point, 49 runs (spin-polarised): from 6 s (20 atoms, 60 k-points, light settings) to 35 s (20 atoms, 120 k-points) on 16 vCPUs (AMD EPYC), summing to 10 min.", "r²SCAN relaxation, 6 runs (20 atoms, spin-polarised): from 13 s (60 k-points, 2 steps) to 43 s (72 k-points, 19 steps) on 16 vCPUs (AMD EPYC), summing to 2.6 min.", "r²SCAN single point, 2 runs (20 atoms, 56 k-points, spin-polarised, light settings): 14 to 15 s each on 16 vCPUs (AMD EPYC).", "r²SCAN single point with band energies, 3 runs (20 atoms, 120 k-points, spin-polarised): from 12 s (bands at 15 k-points) to 34 s (bands at 137 k-points) on 16 vCPUs (AMD EPYC), summing to 61 s.", "Together these used 4.0 vCPU-hours."]}}